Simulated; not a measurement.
{"formula": "Ni2RhS4", "space_group": "P-1", "property": "electric field gradients and quadrupole couplings", "method": {"name": "r²SCAN", "program": "our DFT code", "known_error": "In our tests on 74 crystals, none a known magnet or with a U, 83 quadrupole couplings lay typically 10% from the measured ones, but small ones can be far off, and in four salts with nearly degenerate d orbitals Fe's Mössbauer splittings were mostly 1.6 to 3 times too large."}, "notes": ["The gradients are for atoms at rest. Vzz is the tensor's principal value of largest size. A coupling is the size of eQVzz/h, for the isotope's tabulated quadrupole moment Q (Stone, IAEA, INDC(NDS)-0833, 2021). A site's number counts its element's sites in the structure's order.", "The gradient at Ni is less sure than the known error says. In our repeats of gradients over 0.3 × 10²¹ V/m² that passed our other checks, our DFT code's and VASP's sizes differed by over a quarter at 17 of 48 sites of Ni and 12 of 44 of Ir, against 4% of all others.", "The gradients are those of the magnetic state, whose order, uneven filling of the orbitals or slight distortion can give a site a gradient or an asymmetry that the structure's symmetry forbids. Where it makes a site's atoms differ, the largest is given. An NQR line leaves out the hyperfine field of that order, which would split it.", "The remaining notes are on the crystal's structure and ground state.", "Without a U, r²SCAN can turn an insulating sulfide or selenide with moments into a metal, as r²SCAN did GaV₄S₈ in our tests, though most such metals had no gap in HSE06 either."], "caution": "Some of these results are doubtful; see the notes after them.", "structure": {"cell": {"a": 3.651, "b": 5.712, "c": 5.793, "alpha": 64.9, "beta": 78.21, "gamma": 84.89}, "sites": [["Ni", "2i", 0.3489, 0.3109, 0.4473], ["Rh", "1a", 0, 0, 0], ["S", "2i", 0.1029, 0.4537, 0.7461], ["S", "2i", 0.415, 0.0377, 0.2531]], "relaxed_in": "r²SCAN", "starting_structure": "a calculated one from the Alexandria database"}, "values": {"sites": {"Ni": {"Vzz_1e21_V_per_m2": -5.85, "asymmetry": 0.26, "isotope": "61Ni", "quadrupole_coupling_size_MHz": 22.9, "highest_NQR_line_MHz": 11.6}, "Rh": {"Vzz_1e21_V_per_m2": -2.19, "asymmetry": 0.63}, "S1": {"Vzz_1e21_V_per_m2": 3.45, "asymmetry": 0.36, "Vzz_axis": "at 70° to its shortest bond (to Ni)", "isotope": "33S", "quadrupole_coupling_size_MHz": 5.79, "highest_NQR_line_MHz": 2.96}, "S2": {"Vzz_1e21_V_per_m2": -5.31, "asymmetry": 0.65, "Vzz_axis": "at 63° to its shortest bond (to Ni)", "isotope": "33S", "quadrupole_coupling_size_MHz": 8.92, "highest_NQR_line_MHz": 4.76}}}, "ground_state": {"method": "r²SCAN", "program": "our DFT code", "energy_above_hull_meV_per_atom": 44, "magnetic_order": "antiferromagnetic"}, "notes_on_the_results": {"notes": ["By Löwdin's projections, S1's p orbital along the axis of Vzz holds 1.45 electrons, and the two across it 1.52 each on average; S2's p orbital along the axis of Vzz holds 1.60 electrons, and the two across it 1.46 each on average. These counts move charge from anions to cations, so they compare only between sites with like neighbours, and to about 0.03 electron. In our tests an imbalance of under 0.2 electron followed the gradient poorly.", "At Ni and Rh, a coarser mesh of k-points may change the gradient by up to a quarter, or by 0.04 × 10²¹ V/m² where it is small.", "The remaining notes are on the crystal's structure and ground state.", "The crystal lies 44 meV per atom above another structure of this formula, one from the Materials Project in space group Imma.", "DFT often gives a metal weak moments that the real one lacks, so this one's may not be real."]}, "run_times": {"this_property": ["Our DFT code, r²SCAN single point with electric field gradients, 2 runs (14 atoms, spin-polarised): 90 s (441 k-points) and 3.6 min (891 k-points) on 16 vCPUs (AMD EPYC).", "Our DFT code, r²SCAN single point (14 atoms, 480 k-points, spin-polarised): 2.1 min on 16 vCPUs (AMD EPYC).", "Together these used 1.9 vCPU-hours."]}}